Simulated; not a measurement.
{"formula": "FeF3", "space_group": "R-3c", "property": "phonon spectrum", "method": {"name": "harmonic phonons by finite displacements in r²SCAN+U", "program": "The DFT code for the forces and phonopy 4.13 for the interpolation, with our own scripts for the force constants and sums", "known_error": "In our tests of r²SCAN on magnetic insulators, mostly with a U, the highest optical frequency at Γ, without any longitudinal shift, was typically 1% from the measured one and at worst 35% (17 crystals), and the entropy, which lacks the spins' part, up to 22% too low (4)."}, "notes": ["The force constants are from frozen waves at 8 distinct wavevectors, on a superlattice that is at least 14 Å across.", "The LO–TO splitting is from Born charges and ε∞ found by perturbation theory with PBEsol+U, on the crystal as relaxed in PBEsol+U, with a U of 3.5 eV on Fe, so the longitudinal modes and the highest frequency are less sure than the rest.", "The optical frequencies at Γ are without the shift of the longitudinal modes.", "The sums over the modes are given whether or not the crystal survives to each temperature, and leave out anharmonicity, thermal expansion and the spins' part.", "An instability between the calculated wavevectors could be missed, as could a weak one to a uniform strain.", "The Debye temperature is that of a Debye spectrum with the same mean frequency, and can lie far from the usual one, which rests on the sound waves.", "The dispersion's lines are in the reciprocal axes of the conventional cell, and run from Γ up to the wave that doubles the primitive cell. A point with * is interpolated, which is least sure for the lowest branches, and can make a real mode imaginary. At ζ = 0 the longitudinal modes have their shift for that direction.", "Wavevectors q are in the reciprocal axes of the conventional cell.", "The remaining notes are on the crystal's structure and ground state.", "In our tests on five chlorides and bromides, the gap in r²SCAN with a U was up to 1.5 eV too narrow. We have tested no fluoride, whose gap may be several eV too narrow.", "r²SCAN+U can choose the wrong magnetic order, or give one to a crystal that really has none."], "structure": {"cell": {"a": 5.142, "c": 13.426}, "sites": [["Fe", "6b", 0, 0, 0], ["F", "18e", 0.3973, 0, 0.25]], "relaxed_in": "r²SCAN+U (U = 2.5 eV on Fe)", "starting_structure": "a measured one from the Crystallography Open Database"}, "values": {"has_imaginary_modes": false, "highest_frequency_cm-1": 661, "optical_frequencies_at_gamma_cm-1": [111, 111, 165, 165, 192, 195, 205, 208, 208, 275, 298, 298, 372, 372, 380, 429, 429, 498, 505, 505, 633], "highest_longitudinal_frequency_at_gamma_cm-1": 661, "frequencies_at_zone_boundary_cm-1": {"q = (0, 1/2, 1)": [71, 73, 116, 124, 159, 162, 175, 185, 196, 196, 225, 229, 230, 241, 300, 394, 400, 430, 439, 493, 497, 500, 568, 605], "q = (1/2, 0, 1/2)": [99, 99, 123, 123, 147, 147, 188, 188, 222, 222, 245, 245, 294, 294, 310, 310, 349, 349, 471, 471, 473, 473, 642, 642], "q = (0, 0, 3/2)": [116, 116, 116, 116, 152, 152, 208, 208, 208, 208, 229, 229, 309, 309, 309, 309, 337, 337, 473, 473, 473, 473, 648, 648]}, "dispersion_cm-1": {"(ζ, 0, 0)": {"ζ = 0": [0, 0, 0, 111, 111, 165, 167, 192, 195, 205, 208, 257, 275, 298, 298, 372, 380, 388, 429, 429, 498, 505, 633, 656], "ζ = 3/8*": [75, 87, 108, 129, 140, 156, 167, 187, 213, 217, 237, 257, 258, 290, 303, 332, 365, 379, 447, 464, 484, 494, 633, 635], "ζ = 3/4": [75, 103, 115, 135, 143, 163, 179, 188, 205, 211, 227, 241, 275, 296, 307, 327, 344, 402, 449, 471, 474, 498, 630, 635], "ζ = 9/8*": [83, 91, 117, 128, 130, 171, 184, 188, 206, 215, 217, 248, 283, 290, 299, 336, 363, 372, 447, 464, 486, 495, 638, 641], "ζ = 3/2": [71, 73, 116, 124, 159, 162, 175, 185, 196, 196, 225, 229, 230, 241, 300, 394, 400, 430, 439, 493, 497, 500, 568, 605]}, "(ζ, ζ, 0)": {"ζ = 0": [0, 0, 0, 111, 111, 165, 167, 192, 195, 205, 208, 257, 275, 298, 298, 372, 380, 388, 429, 429, 498, 505, 633, 656], "ζ = 1/6*": [57, 80, 81, 121, 129, 161, 168, 194, 199, 213, 230, 264, 269, 291, 313, 340, 341, 397, 439, 454, 486, 501, 635, 639], "ζ = 1/4": [77, 105, 109, 135, 136, 160, 171, 177, 201, 226, 237, 253, 264, 300, 304, 312, 354, 408, 448, 470, 473, 498, 629, 631], "ζ = 1/3*": [95, 109, 113, 132, 152, 155, 172, 173, 200, 226, 228, 234, 258, 274, 289, 345, 380, 420, 456, 464, 485, 496, 613, 621], "ζ = 1/2": [71, 73, 116, 124, 159, 162, 175, 185, 196, 196, 225, 229, 230, 241, 300, 394, 400, 430, 439, 493, 497, 500, 568, 605]}, "(0, 0, ζ)": {"ζ = 0": [0, 0, 0, 111, 111, 165, 165, 192, 195, 208, 208, 269, 275, 298, 298, 372, 372, 380, 429, 429, 505, 505, 633, 661], "ζ = 3/8*": [35, 35, 50, 115, 115, 167, 167, 190, 194, 213, 213, 272, 278, 296, 296, 365, 365, 378, 434, 434, 502, 502, 635, 659], "ζ = 3/4*": [68, 68, 93, 124, 124, 174, 174, 183, 198, 220, 220, 263, 293, 293, 297, 349, 349, 369, 446, 446, 496, 496, 639, 654], "ζ = 9/8*": [96, 96, 126, 126, 127, 170, 189, 189, 211, 221, 221, 248, 296, 296, 317, 329, 329, 355, 459, 459, 485, 485, 644, 651], "ζ = 3/2": [116, 116, 116, 116, 152, 152, 208, 208, 208, 208, 229, 229, 309, 309, 309, 309, 337, 337, 473, 473, 473, 473, 648, 648]}}, "density_of_states": {"bin_width_cm-1": 40, "percent_of_modes": [0, 3, 9, 12, 10, 14, 8, 7, 4, 6, 4, 8, 8, 0, 1, 7, 1]}, "mean_frequency_cm-1": 294, "mean_frequency_by_element_cm-1": {"Fe": 281, "F": 299}, "debye_temperature_of_the_mean_frequency_K": 564, "widest_gap_cm-1": 63, "branch_groups": [{"branches": 22, "range_cm-1": [0, 505], "kinetic_energy_percent": {"F": 74, "Fe": 26}}, {"branches": 2, "range_cm-1": [568, 661], "kinetic_energy_percent": {"F": 89, "Fe": 11}}], "zero_point_energy_meV_per_atom": 54.7, "vibrational_free_energy_meV_per_atom": {"50 K": 55, "100 K": 53, "200 K": 42, "298 K": 23, "600 K": -75, "1000 K": -262}, "vibrational_entropy_J_per_K_mol_atoms": {"50 K": 1.4, "100 K": 5.7, "200 K": 15.1, "298 K": 22.7, "600 K": 38.3, "1000 K": 50.7}, "isochoric_heat_capacity_J_per_K_mol_atoms": {"50 K": 3.4, "100 K": 9.6, "200 K": 17.2, "298 K": 20.6, "600 K": 23.7, "1000 K": 24.5}, "isochoric_specific_heat_at_298_K_J_per_g_K": 0.731, "mean_on_site_force_constant_N_per_m": {"Fe": 328, "F": 130}, "rms_displacement_along_one_axis_at_298_K_Å": {"Fe": 0.08, "F": 0.114}, "rms_displacement_along_one_axis_at_0_K_Å": {"Fe": 0.04, "F": 0.065}, "rms_displacement_by_axis_at_298_K_Å": {"Fe": {"c": 0.077, "perpendicular to c": 0.081}, "F": {"c": 0.116, "perpendicular to c": 0.113}}}, "measured": ["Measured: heat capacity 91.002 J/(mol K) (298.15 K).", "Measured: heat capacity 90.8 J/(mol K).", "Measured: heat capacity 91 J/(mol K), or 22.8 J/(K·mol of atoms) (D0_12, 298 K).", "Measured: standard entropy 98.32 J/(mol K) (298 K).", "Measured: standard entropy 98.4 J/(mol K) (298 K)."], "ground_state": {"method": "r²SCAN+U", "program": "dft", "energy_above_hull_meV_per_atom": 0, "magnetic_order": "antiferromagnetic"}, "notes_on_the_results": {"notes": ["The zone's boundary is listed only where a wave doubles the cell. The softest mode there has 58% of its kinetic energy on Fe and 42% on F.", "The forces are those of its calculated antiferromagnetic order at 0 K."]}, "run_times": {"this_property": ["r²SCAN+U single point, 7 runs (8 atoms, 128 k-points, spin-polarised): 9 to 26 s each on 4 vCPUs (AMD EPYC), summing to 2.4 min.", "r²SCAN+U single point, 9 runs (16 atoms, 64 k-points, spin-polarised): 11 to 24 s each on 16 vCPUs, summing to 2.3 min.", "r²SCAN+U single point, 34 runs (spin-polarised): from 11 s (16 atoms, 64 k-points) to 37 s (32 atoms, 32 k-points) on 16 vCPUs (AMD EPYC), summing to 12 min.", "PBEsol+U single point, 2 runs (8 atoms, spin-polarised): 6 s (108 k-points) and 7 s (7×7×7 k-mesh) on 4 vCPUs (AMD EPYC).", "PBEsol+U relaxation (8 atoms, 108 k-points, spin-polarised, 8 steps): 9 s on 4 vCPUs (AMD EPYC).", "PBEsol+U single point with band energies, 2 runs (8 atoms, 7×7×7 k-mesh, spin-polarised): 7 s (bands at 7 k-points) and 14 s (bands at 91 k-points) on 4 vCPUs (AMD EPYC).", "PBEsol+U DFPT permittivity and Born charges with their ground state (8 atoms, 108 k-points, spin-polarised): 38 s on 16 vCPUs (AMD EPYC).", "phonopy, phonon spectrum and thermal properties from given force constants (8 atoms): 3 s on 4 vCPUs (AMD EPYC).", "phonopy, phonon density of states from given force constants (8 atoms): 3 s on 4 vCPUs (AMD EPYC).", "phonopy, phonon dispersion from given force constants (8 atoms): 2 s on 4 vCPUs (AMD EPYC).", "Together these used 4.2 vCPU-hours."]}}